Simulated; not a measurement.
{"formula": "Y(BH4)3", "space_group": "Fm-3c", "property": "point defect", "of": {"defect": "Ge on B's site"}, "method": {"name": "HSE06 supercell at one k-point, with the atoms held where r²SCAN left them after a search in PBEsol, and corrected for its size", "program": "VASP 6.6.1, with our DFT code for the band gap and the permittivities, and pydefect 0.10.1 for the correction"}, "notes": ["Charges from +1 to −1 were calculated, in a supercell of 128 atoms whose images lie 11.0 Å apart. There, at one mean-value k-point, away from Γ, VASP relaxed eleven defect structures with PBEsol, and then, with r²SCAN, the best at each charge that the defect held. A relaxation stops, often at its first step in the second functional, once it is predicted to gain under 4 meV more in the first or 8 meV in the second, and that gain is counted. One that runs out of steps may have up to 50 meV left. The size correction (after Kumagai and Oba) uses a static permittivity of 5.0.", "Only the nearest neighbours are listed, so longer bonds may be left out.", "The remaining notes are on the crystal's structure and ground state.", "The gap in r²SCAN is typically 20 to 30% too narrow, by our tests."], "caution": "Some of these results are doubtful; see the notes after them.", "structure": {"cell": {"a": 10.993}, "sites": [["Y", "8b", 0, 0, 0], ["B", "24c", 0.25, 0, 0], ["H", "96i", 0, 0.0927, 0.1886]], "relaxed_in": "r²SCAN", "starting_structure": "a calculated one from the Open Quantum Materials Database"}, "values": {"host_band_gap_eV": 5.89, "stable_charges": [1, -1], "further_charges_may_be_stable": true, "transition_levels": [{"charges": "+1/-1", "above_valence_band_eV": 4.76, "below_conduction_band_eV": 1.13}]}, "ground_state": {"method": "r²SCAN", "program": "our DFT code", "energy_above_hull_meV_per_atom": 0, "magnetic_order": "none"}, "notes_on_the_results": {"notes": ["VASP then ran HSE06 on three of the defect's structures and on the perfect cell, with the atoms held. Those are the states that were stable in r²SCAN or might become so, and the hybrid hasn't tested any other charge. The valence-band top is the perfect cell's highest level, moved by r²SCAN's step from its k-point to the true top, and the gap of 5.9 eV is HSE06's by our DFT code.", "As the Fermi level rises through the gap, the defect's charge goes from +1 to −1. (+1/−1) lies 4.76 eV above the valence-band top and 1.13 eV below the conduction-band bottom. It takes more than one electron at once, but there the charge 0 lies 0.05 eV higher, so near that a negative U isn't shown.", "Counting from the valence-band top, the study from r²SCAN's energies, in the same gap, has (+1/0) at 4.69 eV; (0/−1) at 4.70 eV.", "At a charge of +1, it has 4 H at 1.53 Å, where B had 4 H at 1.22 Å. At a charge of −1, it has 4 H at 1.63 to 1.79 Å, where B had 4 H at 1.22 Å, and lies 0.7 Å off the site, and 2 H atoms have moved 0.8 to 0.9 Å off their sites.", "HSE06 often makes so wide a gap too narrow, by a few tenths of an eV or, in the widest, by over 2 eV, so levels may lie further from one edge or both than is given, and one just inside the true gap may be missed."], "on_the_method": {"known_error": "Twenty donors' levels were 0.13 eV from measured ones on average, but the eight deeper than 0.1 eV were 0.3 off and the worst 1.2."}}, "run_times": {"this_property": ["Our DFT code, r²SCAN single point (32 atoms, 3×3×3 k-mesh): 4 s on 4 vCPUs (AMD EPYC).", "Our DFT code, HSE06 single point (32 atoms, 16 k-points): 14 s on 16 vCPUs (Intel Xeon).", "Our DFT code, r²SCAN single point with band energies (32 atoms, 4×4×4 k-mesh, bands at 4 k-points): 4 s on 4 vCPUs (AMD EPYC).", "Our DFT code, r²SCAN DFPT Γ-point phonons, permittivity and Born charges with their ground state (32 atoms, 3×3×3 k-mesh, further k-points of its own for the field's response): 15 s on 16 vCPUs (AMD EPYC).", "pydefect, finite-size charge corrections, 12 runs: 2 to 4 s each on 4 vCPUs, summing to 29 s.", "Its runs, timed or not, include those on the perfect crystal, and the semilocal search for the defect's structures."]}}